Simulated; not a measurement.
{"formula": "C6H8I4N4Pb", "space_group": "C2/c", "property": "band gap", "method": {"name": "HSE06, without phonons or spin–orbit coupling, but for the values that name the coupling", "program": "dft", "known_error": "In our tests on ten halides of Tl or Pb, HSE06 without spin–orbit coupling missed the measured gap by 0.3 eV on average, either way."}, "notes": ["The change that spin–orbit coupling makes to the gap is from HSE06 made self-consistent with it.", "HSE06's band edges weren't searched for again with the coupling, so its gap with that may really be narrower.", "If this is a halide perovskite, its gap with the coupling is far too narrow: in our tests by 0.5 eV with germanium, and in static cubic cells by 1.1 to 2.1 with tin and 1.5 with lead.", "Coordinates of k are in the reciprocal axes of the conventional cell."], "caution": "The crystal's structure or ground state is in some doubt; see the notes after the results.", "structure": {"cell": {"a": 8.712, "b": 9.499, "c": 19.168, "beta": 99.34}, "sites": [["Pb", "4e", 0, 0.1495, 0.25], ["C", "8f", 0.0241, 0.3214, 0.8768], ["C", "8f", 0.0667, 0.4488, 0.9064], ["C", "8f", 0.1982, 0.2843, 0.9726], ["N", "8f", 0.1069, 0.2219, 0.9184], ["N", "8f", 0.1736, 0.4234, 0.9656], ["H", "8f", 0.0319, 0.446, 0.39], ["H", "8f", 0.0566, 0.2934, 0.6699], ["H", "8f", 0.0967, 0.1149, 0.9106], ["H", "8f", 0.2331, 0.4993, 0.9975], ["I", "8f", 0.0796, 0.1502, 0.42], ["I", "8f", 0.2436, 0.4116, 0.2452]], "relaxed_in": "r²SCAN+rVV10", "starting_structure": "a measured one from the Crystallography Open Database"}, "values": {"band_gap_eV": 2.29, "gap_type": "indirect", "valence_top_at": "zone-boundary point k = (0, 1, 0)", "conduction_bottom_at": "zone-boundary point k = (0.5, 0.5, −0.5)", "least_direct_gap_eV": 2.38, "least_direct_gap_at": "zone-boundary point k = (0, 1, 0)", "band_gap_with_spin_orbit_eV": 1.53, "gap_type_with_spin_orbit": "direct, or nearly so", "least_direct_gap_with_spin_orbit_eV": 1.53}, "ground_state": {"method": "r²SCAN+rVV10", "program": "dft", "energy_above_hull_meV_per_atom": 148, "band_gap_eV": 1.82, "band_gap_with_spin_orbit_eV": 1.32, "magnetic_order": "none"}, "notes_on_the_results": {"notes": ["The remaining notes are on the crystal's structure and ground state.", "The ground state's band edges weren't searched for again with spin–orbit coupling, so its gap with that may be too wide."]}, "run_times": {"this_property": ["HSE06 single point with band energies (46 atoms, 15 k-points, bands at 5 k-points): 37 s on 32 vCPUs (AMD EPYC).", "HSE06 single point with band energies (46 atoms, 9 k-points, bands at 2 k-points): 71 s on 16 vCPUs (Intel Xeon).", "HSE06+SOC single point with band energies (46 atoms, 9 k-points, bands at 2 k-points): 2.3 min on 32 vCPUs (AMD EPYC).", "Together these used 1.9 vCPU-hours."]}}